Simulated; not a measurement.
{"formula": "YAgSb2", "space_group": "P4/nmm", "property": "plasma frequency and Fermi velocity", "method": {"name": "r²SCAN", "program": "The DFT code and BoltzTraP2 26.3.1", "known_error": "In our tests on 28 metals, its plasma frequencies missed the measured ones by 13% in the median and were mostly too high, most of all in the magnets Fe and FeSn, at 1.7 and 2.6 times the measured."}, "notes": ["BoltzTraP2 interpolated the bands from 680 irreducible k-points. The sums over the Fermi surface are at 300 K, without spin–orbit coupling. The plasma frequency is Drude's, unscreened. All electrons are taken to have one mean free path λ, which isn't calculated. Correlations that make electrons heavier are left out."], "structure": {"origin_choice": 2, "cell": {"a": 4.289, "c": 10.706}, "sites": [["Y", "2c", 0.25, 0.25, 0.2676], ["Ag", "2a", 0.75, 0.25, 0], ["Sb", "2b", 0.75, 0.25, 0.5], ["Sb", "2c", 0.25, 0.25, 0.8197]], "relaxed_in": "r²SCAN", "starting_structure": "a calculated one from the Materials Project"}, "values": {"plasma_frequency_eV": 4.48, "rms_fermi_velocity_1e5_m_per_s": 8.18, "resistivity_times_mean_free_path_1e-16_ohm_m2": 23.5, "lowest_plasma_frequency_eV": 1.94, "highest_plasma_frequency_eV": 5.31, "resistivity_times_mean_free_path_along_best_axis_1e-16_ohm_m2": 17.5, "resistivity_times_mean_free_path_along_worst_axis_1e-16_ohm_m2": 76.6}, "ground_state": {"method": "r²SCAN", "program": "dft", "energy_above_hull_meV_per_atom": 0, "magnetic_order": "none"}, "notes_on_the_results": {"notes": ["The plasma frequency is 5.31 eV in the ab plane and 1.94 along c, with a root mean square of 4.48.", "The resistivity times λ is 17.5 × 10⁻¹⁶ Ω m² in the ab plane and 76.6 along c, with a harmonic mean of 23.5."]}, "run_times": {"this_property": ["r²SCAN single point with band energies, 2 runs (8 atoms, 256 k-points): 14 s (bands at 50 k-points) and 18 s (bands at 112 k-points) on 4 vCPUs (AMD EPYC).", "r²SCAN single point with band energies, 5 runs (8 atoms, 256 k-points): from 8 s (bands at 252 k-points) to 19 s (bands at 320 k-points) on 16 vCPUs, summing to 65 s.", "BoltzTraP2, band interpolation and Boltzmann transport, 4 runs (8 atoms): from 6 s (4 bands, 50 irreducible k-points) to 10 s (5 bands, 680 irreducible k-points) on 4 vCPUs (Intel Xeon), summing to 33 s.", "Together these used 22 vCPU-minutes."]}}